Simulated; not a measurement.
{"formula": "Ba6RhAu2O", "space_group": "P2_1/c", "property": "orbital make-up of the electronic states", "method": {"name": "r²SCAN, with Löwdin's projections of the states", "program": "our DFT code", "known_error": "In our tests on 61 crystals, our DFT code and VASP agreed within 0.05 eV on a centre and 1 point on a share nine times in ten, but another choice of orbitals often changes a share by 10 to 60% of itself, and typically moves a centre by 0.1 eV, or by 0.3 for an early metal's d and 0.7 for a metal's p."}, "notes": ["Our DFT code projects the states on free atoms' orbitals, made orthogonal by Löwdin's method, and our own script averages over energy, so counts and shares are approximate.", "A shell's centre is the mean energy of the middle 80% of its filled states, over all its element's atoms, and its marks are the means around their 10% and 90% points. Its count includes its share of the bonds, so a formally empty shell has one too.", "What a shell has below the lowest energy that is counted, as in the 2s bands of N, O and F, is left out, so its count can be short.", "Energies are from the Fermi level, and states are counted down to −12 eV, or −17 for Ba 5p. A shell may have gaps between its marks, so its centre is a mean and needn't be a level. Weight in a distant band can pull a mark far out, and the centre too.", "Densities of states are of both spins, and are converged to about 5%, except beside narrow peaks and in dips. Those at the Fermi level are averaged over about 0.1 eV, so beside a steep edge they take in its tail.", "The rest of the states lies in shells that aren't named, such as most elements' outer s, or in no orbital, as between the atoms. Most metals' empty p shells aren't projected on, so their neighbours' counts and shares take in part of that weight.", "The empty d shell of Ba is projected on for the shares, and not for the counts.", "The d shell of Ba is wide enough to take in part of the neighbours' states, so its weight at the Fermi level can be too high.", "These states are calculated without spin–orbit coupling, which would split Au 5d and Ba 5p."], "structure": {"cell": {"a": 7.559, "b": 8.278, "c": 13.34, "beta": 124.35}, "sites": [["Ba", "4e", 0.1447, 0.1789, 0.4467], ["Ba", "4e", 0.2678, 0.6939, 0.4424], ["Ba", "4e", 0.3754, 0.0297, 0.2628], ["Rh", "2a", 0, 0, 0], ["Au", "4e", 0.2081, 0.0961, 0.7484], ["O", "2d", 0.5, 0, 0.5]], "relaxed_in": "r²SCAN", "starting_structure": "a calculated one from the Alexandria database"}, "values": {"filled_shells": {"Ba 5p": {"electrons_per_atom": 5.9, "centre_eV": -14.07, "lower_mark_eV": -14.4, "upper_mark_eV": -13.8}, "Rh 4d": {"electrons_per_atom": 9.1, "centre_eV": -1.72, "lower_mark_eV": -1.9, "upper_mark_eV": -1.5}, "Au 5d": {"electrons_per_atom": 9.8, "centre_eV": -4.53, "lower_mark_eV": -4.6, "upper_mark_eV": -4.4}, "O 2p": {"electrons_per_atom": 5.3, "centre_eV": -3.43, "lower_mark_eV": -3.5, "upper_mark_eV": -3.0}}, "states_at_the_fermi_level_per_eV_per_atom": 0.64, "mean_states_per_eV_per_atom_in_ranges_from_the_fermi_level": {"−1.5 to 0 eV": 0.52, "−0.3 to 0 eV": 0.64, "0 to 0.3 eV": 0.63, "0 to 1.5 eV": 0.86}, "shares_at_the_fermi_level_percent": {"Ba 5d": 65, "Rh 4d": 2, "Au 5d": 1, "O 2p": 1, "the rest": 30}, "states_at_the_fermi_level_per_eV_per_atom_of_its_element": {"Ba 5d": 0.7, "Rh 4d": 0.16, "Au 5d": 0.034, "O 2p": 0.055}}, "ground_state": {"method": "r²SCAN", "program": "our DFT code", "energy_above_hull_meV_per_atom": 65, "magnetic_order": "none"}, "notes_on_the_results": {"notes": ["Within 1.5 eV of the Fermi level the density of states, per eV and atom and averaged over about 0.1 eV, is highest (1.68) at the lower end of that range. Within 1.5 eV of the Fermi level it is lowest (0.052) at −1.00 eV."]}, "run_times": {"this_property": ["Our DFT code, r²SCAN single point with density of states, 2 runs (20 atoms, 100 k-points, 432-point k-mesh for the density of states): 3.7 to 5.1 min each on 16 vCPUs (Intel Xeon).", "Of these, the runs added for the analysis of the shells (methods run: r²SCAN) used 60 vCPU-minutes.", "Of these, the runs added for the analysis of the Fermi level (methods run: r²SCAN) used 81 vCPU-minutes.", "A calculation may also rest on runs that weren't added for it."]}}